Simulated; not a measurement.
{"material": "amorphous SiO₂/largely crystalline HfO₂ with an oxide layer of 50% Ga and 50% Li", "family": "dipole layers between amorphous silica and largely crystalline hafnia", "design": {"dopant": "Li", "codopant": "Ga", "share": 50}, "added_cations_1e14_per_cm2": {"Ga": 3.63, "Li": 3.63}, "method": "Learned potentials made this structure. NEP89 quenched the two films, and PET-MAD relaxed them, and then, with every mass set to 25 u, melted the middle of the stack at 5000 K, held it at 3200 K for 4.5 ps, cooled it to 1400 K in 9 ps and then to 100 K, and relaxed it. r²SCAN at 500 eV (PAW, Γ point, dipole correction) then relaxed it for up to 12 steps, towards 0.12 eV/Å. Atoms tagged 0 stayed where the potentials put them, and those tagged 2 moved as one body. The undoped stacks' and crystalline oxides' values were calculated beforehand in the DFT code, with the same PAW files. A threshold shift is the vacuum step of a blank, which is the same stack with a layer of HfO₂, less this stack's.", "check_against_measurements": "This method missed its check: for six elements, differences between mean shifts were 0.32 V off, where 0.25 was allowed and predicting no change gives 0.44. That supports a large change's direction, and not its size. The other quantities are unchecked. No measured shift was compared for Ga. No measured shift was compared for Li.", "limits": "There is no silicon channel, gate metal or fixed charge, and the layer was put at the interface by hand. The potentials have no explicit long-range electrostatics. PET-MAD's energies favour large dipoles more than r²SCAN's do, so it probably exaggerates differences between layers. The slab's free faces can set its gap. The melt's height is fixed by an assumed volume for each oxide, which the added thickness mostly repeats.", "note": "This is one small glass. Its step scatters from glass to glass by 0.6 to 1.2 V, depending on the layer, so only the mean of many is a prediction. A state's shares are as the DFT code divides it among the atoms, and another division would give other shares.", "zero_of_the_shifts": "The blank only adds HfO₂ to HfO₂, which should shift nothing, yet its vacuum step lies 0.26 ± 0.05 V from that of the stack with no layer, for an unknown cause. So the zero of these shifts is unsure by about that much, and those from the blank were mostly more negative than the measured ones.", "threshold_shift_of_all_cells_V": {"mean": -0.603, "standard_error": 0.082, "cells": 127, "mean_from_the_stack_with_no_layer": -0.336}, "r2SCAN": {"vacuum_step_hafnia_less_silica_eV": 0.54, "slab_gap_eV": 3.875, "highest_filled_state_shares": {"Si": 0.0, "O": 0.96, "Hf": 0.04, "Ga": 0.0, "Li": 0.0}, "lowest_empty_state_shares": {"Si": 0.26, "O": 0.69, "Hf": 0.01, "Ga": 0.01, "Li": 0.03}, "threshold_shift_V": -1.913, "largest_force_left_eV_per_angstrom": 0.079, "dopants": {"Ga": {"effective_coordination_number": 4.12, "oxygen_bond_angstrom": 1.868, "share_of_its_oxygens_on_Si": 0.38, "share_of_its_oxygens_on_Hf": 0.69}, "Li": {"effective_coordination_number": 3.48, "oxygen_bond_angstrom": 2.074, "share_of_its_oxygens_on_Si": 0.53, "share_of_its_oxygens_on_Hf": 0.6}}, "Si_O_Si_bridges": 41, "oxygens_on_one_Si": 14, "O_O_bonds": 0}, "structure_from_the_learned_potentials": {"cell_angstrom": [10.5, 10.5, 28.0], "elements": "Si Si Si O Si O Si O O O O Si Si Si Si O O Si O Si Si O O Si O Si O O Si O O Si O Si O Si Si O Si Si Si O O O O O O O O Si O O O O Si O O O O O O O O O O O O O O O O O O Hf Hf O O O O O O O O O Hf O O O O O O O O Hf O O O Hf O Hf O O Hf O Hf Hf Hf O O O Hf O O Hf Hf O O Hf O O Hf Hf O O O Hf Hf O O Hf Hf O Hf O O O O Hf Hf O O Hf O O Ga O Ga Li Ga O O O O Li Li O O Li Ga O", "tags": "1011110001110111010111011010011010000100011100000101010010010000010101112111121121112221222121112212112211222222221122221121211112112121121212211111111111111111", "positions_angstrom": [[3.02, 6.404, 11.534], [4.583, 10.281, 6.24], [3.257, 3.39, 12.585], [9.92, 7.524, 13.747], [6.916, 10.238, 11.782], [8.088, 3.958, 10.212], [7.96, 3.932, 8.626], [3.571, 0.845, 5.482], [2.392, 4.998, 7.744], [6.766, 1.922, 14.898], [5.932, 6.804, 9.808], [7.08, 7.371, 10.803], [2.43, 1.911, 5.999], [10.184, 6.921, 18.292], [4.865, 1.845, 10.601], [3.577, 0.815, 10.193], [4.439, 0.126, 7.843], [0.572, 2.035, 12.262], [9.932, 1.533, 7.499], [8.886, 3.804, 11.621], [9.74, 10.296, 10.963], [3.059, 6.438, 9.897], [4.771, 2.489, 9.021], [1.02, 7.224, 13.715], [4.622, 2.794, 11.852], [3.667, 1.329, 8.645], [4.269, 7.235, 12.112], [2.744, 3.464, 5.571], [8.448, 7.494, 6.797], [7.008, 6.921, 12.331], [10.397, 5.389, 18.956], [3.612, 7.319, 6.527], [2.117, 2.389, 12.054], [7.721, 10.218, 6.059], [0.664, 5.128, 5.878], [2.115, 6.365, 8.576], [6.062, 6.389, 8.266], [8.054, 2.892, 12.666], [2.249, 4.91, 6.12], [8.604, 1.15, 8.352], [9.87, 1.815, 5.895], [0.467, 0.494, 11.708], [10.265, 8.897, 10.337], [8.554, 6.97, 10.273], [9.361, 3.34, 5.557], [0.924, 1.578, 5.43], [7.606, 2.42, 8.167], [9.434, 7.773, 8.075], [8.337, 8.736, 5.757], [9.907, 7.507, 9.57], [4.711, 6.505, 7.406], [6.201, 0.911, 10.825], [7.852, 10.403, 7.671], [8.516, 10.26, 12.033], [9.651, 4.77, 6.301], [9.295, 4.494, 7.874], [0.647, 6.501, 9.314], [6.132, 10.405, 5.714], [3.072, 6.178, 5.471], [4.6, 5.946, 14.829], [4.128, 8.732, 5.941], [7.008, 7.414, 7.491], [8.808, 6.131, 5.967], [6.715, 4.896, 8.255], [2.352, 7.602, 7.537], [6.75, 8.998, 10.683], [8.712, 0.802, 5.315], [1.719, 7.201, 12.189], [2.51, 1.845, 7.626], [9.066, 0.711, 9.795], [4.297, 8.754, 14.332], [10.247, 2.983, 11.243], [8.567, 1.686, 22.611], [9.988, 3.321, 17.951], [8.581, 0.334, 17.378], [6.136, 6.758, 17.451], [5.113, 10.191, 16.216], [8.536, 3.436, 20.657], [2.93, 9.937, 17.894], [8.609, 4.709, 14.882], [0.882, 8.672, 22.685], [5.031, 8.604, 19.083], [8.583, 6.997, 17.829], [9.103, 2.078, 16.488], [4.691, 5.174, 21.141], [8.57, 8.678, 22.621], [8.534, 10.425, 20.665], [7.281, 6.916, 14.817], [5.811, 3.427, 20.845], [3.321, 1.678, 22.623], [8.539, 6.936, 20.655], [6.72, 1.357, 17.632], [0.566, 6.93, 20.856], [2.326, 2.5, 15.739], [8.368, 4.28, 17.708], [9.271, 5.217, 12.248], [3.322, 8.669, 22.611], [7.28, 6.927, 22.237], [3.238, 3.281, 14.177], [9.946, 5.182, 21.142], [4.446, 4.991, 18.88], [1.42, 5.814, 14.374], [7.275, 3.432, 22.237], [3.287, 6.908, 20.663], [7.618, 5.612, 16.469], [4.397, 5.825, 16.804], [9.947, 8.677, 21.154], [3.281, 10.431, 20.666], [3.282, 3.418, 20.657], [3.32, 5.165, 22.617], [9.947, 1.68, 21.149], [0.88, 1.68, 22.679], [0.877, 5.18, 22.675], [7.278, 10.429, 22.245], [6.962, 7.671, 18.95], [7.244, 9.506, 18.347], [0.559, 3.43, 20.859], [2.031, 10.425, 22.254], [6.131, 8.675, 22.669], [0.56, 10.427, 20.871], [3.459, 3.275, 18.547], [5.458, 7.282, 13.785], [6.126, 5.178, 22.666], [6.025, 4.391, 16.444], [8.567, 5.186, 22.608], [8.733, 2.765, 14.553], [5.25, 10.464, 18.194], [1.647, 8.531, 14.48], [4.129, 2.442, 16.729], [2.03, 6.921, 22.248], [3.089, 9.271, 15.806], [10.424, 8.384, 19.036], [4.69, 1.679, 21.147], [1.742, 2.147, 18.067], [6.128, 1.684, 22.67], [9.894, 1.491, 18.96], [4.533, 1.66, 19.095], [4.698, 8.673, 21.144], [1.174, 0.172, 18.518], [5.806, 10.428, 20.86], [8.136, 10.048, 15.611], [2.031, 3.426, 22.246], [5.812, 6.924, 20.846], [0.536, 3.709, 16.231], [5.97, 2.58, 16.445], [6.22, 9.997, 13.19], [1.253, 5.433, 16.11], [9.984, 9.077, 15.173], [6.493, 0.042, 14.952], [0.024, 10.177, 17.074], [3.352, 7.491, 16.866], [2.312, 0.619, 15.41], [3.055, 4.866, 11.998], [3.036, 8.728, 12.907], [6.174, 9.953, 9.076], [0.497, 6.869, 16.896], [0.054, 2.195, 13.795], [3.206, 7.96, 18.682], [8.553, 6.28, 13.54], [2.751, 4.584, 16.916]]}, "structure_after_r2SCAN": {"cell_angstrom": [10.5, 10.5, 28.0], "elements": "Si Si Si O Si O Si O O O O Si Si Si Si O O Si O Si Si O O Si O Si O O Si O O Si O Si O Si Si O Si Si Si O O O O O O O O Si O O O O Si O O O O O O O O O O O O O O O O O O Hf Hf O O O O O O O O O Hf O O O O O O O O Hf O O O Hf O Hf O O Hf O Hf Hf Hf O O O Hf O O Hf Hf O O Hf O O Hf Hf O O O Hf Hf O O Hf Hf O Hf O O O O Hf Hf O O Hf O O Ga O Ga Li Ga O O O O Li Li O O Li Ga O", "tags": "1011110001110111010111011010011010000100011100000101010010010000010101112111121121112221222121112212112211222222221122221121211112112121121212211111111111111111", "positions_angstrom": [[3.053, 6.438, 11.511], [4.583, 10.281, 6.24], [3.301, 3.418, 12.542], [9.922, 7.536, 13.676], [6.964, 10.24, 11.785], [8.081, 3.936, 10.209], [7.96, 3.932, 8.626], [3.571, 0.845, 5.482], [2.392, 4.998, 7.744], [6.865, 1.914, 14.891], [5.936, 6.82, 9.797], [7.091, 7.359, 10.798], [2.43, 1.911, 5.999], [10.144, 6.894, 18.223], [4.886, 1.833, 10.594], [3.596, 0.801, 10.189], [4.439, 0.126, 7.843], [0.627, 2.065, 12.193], [9.932, 1.533, 7.499], [8.916, 3.794, 11.603], [9.777, 10.303, 10.948], [3.074, 6.467, 9.872], [4.771, 2.489, 9.021], [1.022, 7.235, 13.665], [4.671, 2.798, 11.834], [3.667, 1.329, 8.645], [4.293, 7.298, 12.059], [2.744, 3.464, 5.571], [8.448, 7.494, 6.797], [7.004, 6.864, 12.303], [10.374, 5.358, 18.878], [3.612, 7.319, 6.527], [2.162, 2.447, 11.952], [7.721, 10.218, 6.059], [0.664, 5.128, 5.878], [2.115, 6.365, 8.576], [6.062, 6.389, 8.266], [8.135, 2.864, 12.665], [2.249, 4.91, 6.12], [8.604, 1.15, 8.352], [9.87, 1.815, 5.895], [0.523, 0.517, 11.643], [10.274, 8.892, 10.325], [8.555, 6.953, 10.25], [9.361, 3.34, 5.557], [0.924, 1.578, 5.43], [7.606, 2.42, 8.167], [9.434, 7.773, 8.075], [8.337, 8.736, 5.757], [9.91, 7.498, 9.57], [4.711, 6.505, 7.406], [6.216, 0.882, 10.803], [7.852, 10.403, 7.671], [8.564, 10.276, 12.026], [9.651, 4.77, 6.301], [9.295, 4.494, 7.874], [0.644, 6.49, 9.299], [6.132, 10.405, 5.714], [3.072, 6.178, 5.471], [4.581, 5.968, 14.762], [4.128, 8.732, 5.941], [7.008, 7.414, 7.491], [8.808, 6.131, 5.967], [6.715, 4.896, 8.255], [2.352, 7.602, 7.537], [6.805, 8.99, 10.696], [8.712, 0.802, 5.315], [1.732, 7.21, 12.142], [2.51, 1.845, 7.626], [9.077, 0.702, 9.784], [4.309, 8.781, 14.28], [10.277, 2.994, 11.179], [8.539, 1.671, 22.547], [10.007, 3.3, 17.883], [8.609, 0.292, 17.393], [6.101, 6.74, 17.389], [5.142, 10.177, 16.177], [8.508, 3.422, 20.592], [2.95, 9.959, 17.828], [8.642, 4.736, 14.826], [0.854, 8.657, 22.62], [5.003, 8.588, 19.022], [8.538, 6.948, 17.797], [9.168, 2.003, 16.446], [4.663, 5.159, 21.077], [8.542, 8.664, 22.556], [8.506, 10.41, 20.6], [7.287, 6.925, 14.778], [5.783, 3.413, 20.78], [3.293, 1.664, 22.559], [8.511, 6.921, 20.591], [6.749, 1.346, 17.597], [0.538, 6.916, 20.791], [2.338, 2.496, 15.681], [8.369, 4.219, 17.571], [9.286, 5.22, 12.203], [3.294, 8.654, 22.547], [7.252, 6.912, 22.173], [3.261, 3.287, 14.124], [9.918, 5.168, 21.078], [4.436, 4.979, 18.808], [1.414, 5.818, 14.309], [7.247, 3.417, 22.173], [3.259, 6.893, 20.599], [7.594, 5.604, 16.416], [4.366, 5.821, 16.74], [9.919, 8.662, 21.09], [3.253, 10.416, 20.602], [3.254, 3.404, 20.593], [3.292, 5.15, 22.553], [9.919, 1.665, 21.085], [0.852, 1.665, 22.615], [0.849, 5.165, 22.611], [7.25, 10.414, 22.181], [6.914, 7.645, 18.898], [7.229, 9.469, 18.293], [0.531, 3.415, 20.794], [2.003, 10.411, 22.19], [6.103, 8.66, 22.604], [0.532, 10.412, 20.807], [3.457, 3.266, 18.489], [5.468, 7.301, 13.76], [6.098, 5.164, 22.602], [6.002, 4.392, 16.348], [8.539, 5.172, 22.544], [8.834, 2.787, 14.563], [5.26, 10.46, 18.152], [1.658, 8.533, 14.426], [4.148, 2.438, 16.666], [2.002, 6.907, 22.184], [3.097, 9.28, 15.757], [10.374, 8.351, 18.969], [4.662, 1.664, 21.083], [1.729, 2.164, 17.974], [6.1, 1.67, 22.606], [9.904, 1.477, 18.912], [4.528, 1.657, 19.034], [4.67, 8.658, 21.08], [1.199, 0.179, 18.487], [5.778, 10.414, 20.796], [8.174, 9.99, 15.628], [2.003, 3.411, 22.182], [5.784, 6.909, 20.782], [0.505, 3.697, 16.119], [6.003, 2.579, 16.408], [6.281, 9.997, 13.191], [1.228, 5.422, 16.041], [9.947, 9.046, 15.175], [6.555, 0.04, 14.958], [0.072, 10.155, 17.051], [3.321, 7.486, 16.802], [2.343, 0.627, 15.332], [3.135, 4.898, 11.955], [3.052, 8.76, 12.869], [6.156, 9.94, 9.128], [0.431, 6.843, 16.813], [0.134, 2.218, 13.731], [3.192, 7.959, 18.618], [8.569, 6.267, 13.517], [2.724, 4.568, 16.856]]}, "run_times": ["melt and quench of 2 cells with the learned potential PET-MAD, 64 runs (160 atoms): 3,092 to 6,317 s each on 4 vCPUs (AMD EPYC, Intel Xeon).", "r²SCAN relaxation, 128 runs (160 atoms): 94 to 675 s each on 16 vCPUs (AMD EPYC, Intel Xeon).", "HSE06 single point, 4 runs (160 atoms): 408 to 799 s each on 16 vCPUs (AMD EPYC, Intel Xeon)."]}